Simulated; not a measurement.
{"material": "amorphous SiO₂/largely crystalline HfO₂ with an oxide layer of 50% Nd and 50% U, at 3.6×10¹⁴ cations/cm²", "family": "thinner and thicker dipole layers between amorphous silica and largely crystalline hafnia", "design": {"dopant": "U", "codopant": "Nd", "share": 50, "cations": 4}, "added_cations_1e14_per_cm2": {"Nd": 1.81, "U": 1.81}, "method": "Learned potentials made this structure. NEP89 quenched the two films, and PET-MAD relaxed them, and then, with every mass set to 25 u, melted the middle of the stack at 5000 K, held it at 3200 K for 4.5 ps, cooled it to 1400 K in 9 ps and then to 100 K, and relaxed it. r²SCAN in our DFT code at 500 eV (PAW, Γ point, dipole correction) then relaxed it for up to 12 steps, towards 0.12 eV/Å. Atoms tagged 0 stayed where the potentials put them, and those tagged 2 moved as one body. The undoped stacks' and crystalline oxides' values were calculated beforehand in our DFT code, with the same PAW files. A threshold shift is the vacuum step of a blank, which is the same stack with a layer of HfO₂, less this stack's. The learned potential is poor for open 4f shells, so it melted La in place of Nd, and only the DFT relaxation tells the two apart. There Nd is trivalent, with its 4f electrons held in the core, so their levels are left out of the gap. The blank's layer has as many cations as this one. What HSE06 adds to the blank is taken from a blank with eight. No cell was tested for whether bonds still join the silica to the hafnia.", "check_against_measurements": "At this dose the method failed its check. With La, Al and Y, mean shifts from the blank were 0.165 V off, where predicting no shift gives 0.166, though the three came out in the measured order. From the stack with no layer, which wasn't the check's zero, they were 0.05 V off. The measured values were interpolated or scaled from other doses, and the other elements and quantities are unchecked at this one. No measured shift was compared for Nd. No measured shift was compared for U.", "limits": "There is no silicon channel, gate metal or fixed charge, and the layer was put at the interface by hand. The potentials have no explicit long-range electrostatics. PET-MAD's energies favour large dipoles more than r²SCAN's do, so it probably exaggerates differences between layers. The slab's free faces can set its gap. The melt's height is fixed by an assumed volume for each oxide, which the added thickness mostly repeats.", "note": "This is one small glass. Its step scatters from glass to glass by 0.6 to 1.2 V, depending on the layer, so only the mean of many is a prediction. A state's shares are as our DFT code divides it among the atoms, and another division would give other shares.", "caution": "Some of these results are doubtful; see the notes after them.", "zero_of_the_shifts": "The blank only adds HfO₂ to HfO₂, which should shift nothing, yet its vacuum step lies 0.21 ± 0.05 V from that of the stack with no layer, for an unknown cause. So the zero of these shifts is unsure by about that much, and those from the blank were mostly more negative than the measured ones.", "threshold_shift_of_all_cells_V": {"mean": -0.228, "standard_error": 0.063, "cells": 125, "mean_from_the_stack_with_no_layer": -0.016}, "r2SCAN": {"vacuum_step_hafnia_less_silica_eV": -2.003, "slab_gap_eV": 1.522, "highest_filled_state_shares": {"O": 0.9, "Si": 0.02, "Hf": 0.0, "U": 0.07, "Nd": 0.01}, "lowest_empty_state_shares": {"O": 0.13, "Si": 0.0, "Hf": 0.01, "U": 0.86, "Nd": 0.0}, "threshold_shift_V": 0.732, "largest_force_left_eV_per_angstrom": 0.104, "dopants": {"Nd": {"effective_coordination_number": 6.19, "oxygen_bond_angstrom": 2.408, "share_of_its_oxygens_on_Si": 0.58, "share_of_its_oxygens_on_Hf": 0.42}, "U": {"effective_coordination_number": 5.66, "oxygen_bond_angstrom": 2.083, "share_of_its_oxygens_on_Si": 0.17, "share_of_its_oxygens_on_Hf": 0.75}}, "Si_O_Si_bridges": 44, "oxygens_on_one_Si": 9, "O_O_bonds": 0}, "structure_from_the_learned_potentials": {"cell_angstrom": [10.5, 10.5, 28.0], "elements": "O O Si Si O O O O O Si O O O Si Si Si O O Si O Si O O Si O Si O Si O O O O O O O Si Si O Si O Si Si Si O O O Si Si O Si O O O O Si O O Si O O O O O O Si O O O O O Si O Hf O O O O Hf Hf Hf O O O O O Hf O Hf O Hf O O O O Hf Hf O O Hf O O O Hf Hf Hf O O O O Hf O O Hf O O Hf Hf O O O O O O O O Hf O Hf O O O O Hf O O O Hf Hf O Hf O O Hf O O O U O O O O O O O U Nd Nd", "tags": "0101110001010011111010110011101101100000001000010100000110111011010100112212122211112121211122221212111212221122211211221221111211121221222112121111111111111", "positions_angstrom": [[4.548, 9.423, 6.102], [9.879, 3.519, 9.128], [1.286, 8.733, 8.712], [0.652, 2.603, 9.546], [3.719, 1.556, 13.105], [3.375, 0.956, 10.43], [8.358, 1.677, 8.273], [8.595, 7.397, 7.566], [8.01, 4.345, 7.378], [4.844, 6.317, 10.029], [7.079, 8.586, 5.613], [0.314, 1.588, 10.746], [4.397, 6.359, 8.49], [4.321, 5.8, 6.993], [5.473, 8.674, 11.922], [3.273, 0.49, 12.003], [8.914, 8.39, 10.044], [7.846, 4.386, 11.913], [7.651, 5.631, 10.868], [0.946, 1.65, 8.255], [9.352, 7.209, 9.018], [2.76, 8.645, 8.024], [5.9, 1.359, 9.502], [5.369, 8.457, 14.824], [8.089, 6.135, 5.387], [7.242, 4.876, 6.033], [6.972, 9.396, 11.784], [4.364, 1.923, 9.606], [4.339, 9.787, 12.073], [6.336, 0.711, 5.131], [5.122, 7.793, 10.613], [0.764, 6.599, 13.875], [6.229, 2.314, 7.17], [5.3, 7.83, 13.304], [6.088, 9.917, 14.688], [0.662, 1.818, 6.644], [0.393, 9.435, 6.037], [3.767, 2.085, 8.105], [6.037, 2.273, 5.573], [2.039, 2.406, 6.068], [8.977, 3.139, 7.842], [6.831, 1.205, 8.171], [0.525, 0.028, 11.179], [0.237, 0.528, 5.738], [6.647, 10.227, 7.55], [4.456, 2.57, 5.432], [3.451, 2.866, 6.687], [8.393, 8.488, 11.612], [1.895, 8.942, 5.595], [3.017, 4.171, 10.907], [9.952, 2.892, 6.559], [6.951, 3.549, 5.061], [3.434, 4.455, 6.969], [9.718, 8.455, 5.444], [8.378, 7.651, 5.979], [4.328, 3.303, 10.463], [1.825, 3.656, 9.922], [3.227, 8.516, 6.45], [8.875, 8.315, 13.219], [2.452, 4.128, 12.415], [9.565, 10.053, 11.711], [3.613, 6.975, 6.123], [8.535, 4.049, 14.497], [3.54, 5.701, 10.771], [6.135, 9.835, 6.052], [8.816, 5.834, 9.73], [0.512, 7.299, 8.888], [6.2, 5.435, 10.158], [0.296, 9.447, 7.65], [5.799, 5.492, 6.427], [7.408, 3.759, 13.356], [1.192, 9.562, 10.062], [1.623, 0.081, 21.409], [5.458, 8.835, 20.93], [9.652, 0.42, 18.261], [0.254, 0.084, 22.882], [1.014, 7.104, 19.295], [9.46, 1.83, 22.51], [1.622, 7.081, 21.408], [9.46, 8.829, 22.512], [7.14, 2.15, 13.309], [1.044, 8.335, 16.881], [1.768, 2.043, 17.236], [1.432, 0.032, 19.312], [5.503, 7.084, 22.888], [7.933, 0.044, 17.293], [8.315, 0.08, 22.938], [5.5, 5.075, 18.829], [2.735, 1.831, 21.126], [0.224, 5.274, 18.762], [3.326, 5.958, 15.009], [8.856, 8.54, 18.313], [0.255, 7.083, 22.883], [8.314, 3.581, 22.936], [4.207, 8.829, 22.513], [6.871, 7.081, 21.414], [4.116, 5.662, 17.415], [0.208, 5.336, 20.925], [0.527, 1.809, 18.723], [7.983, 1.831, 21.126], [3.955, 8.516, 15.644], [4.247, 0.329, 18.64], [5.19, 5.27, 15.531], [1.622, 3.581, 21.409], [5.118, 9.112, 18.865], [8.314, 7.08, 22.939], [5.503, 0.082, 22.887], [7.984, 5.332, 21.125], [6.478, 1.474, 17.012], [5.563, 1.793, 18.77], [7.985, 8.83, 21.126], [5.503, 3.582, 22.888], [4.207, 5.33, 22.514], [6.451, 8.954, 17.358], [6.692, 3.544, 19.328], [4.208, 1.829, 22.515], [9.662, 3.18, 15.852], [1.465, 3.671, 19.3], [0.208, 8.835, 20.926], [5.457, 5.335, 20.931], [3.567, 8.016, 18.442], [0.254, 3.582, 22.881], [3.062, 3.582, 22.936], [6.381, 7.0, 19.155], [9.228, 6.634, 15.845], [2.754, 3.745, 17.324], [0.926, 3.648, 15.086], [6.872, 0.08, 21.415], [4.121, 3.48, 15.865], [9.859, 3.452, 17.831], [8.872, 5.947, 18.39], [3.063, 0.08, 22.937], [2.834, 7.281, 16.809], [0.208, 1.836, 20.924], [2.736, 8.831, 21.122], [0.285, 9.737, 14.391], [9.459, 5.33, 22.511], [6.871, 3.581, 21.414], [5.456, 1.836, 20.93], [1.861, 5.012, 14.04], [6.824, 0.146, 19.285], [3.062, 7.08, 22.936], [0.31, 8.954, 18.718], [2.735, 5.331, 21.124], [1.537, 5.439, 17.209], [5.993, 4.333, 13.969], [10.176, 8.099, 14.916], [6.165, 7.158, 15.533], [6.608, 5.185, 17.074], [8.93, 1.377, 15.771], [7.633, 6.992, 11.692], [8.566, 9.215, 15.842], [1.726, 0.061, 12.278], [4.203, 3.403, 18.684], [7.688, 7.144, 17.337], [5.171, 1.68, 14.713], [8.361, 0.196, 13.727]]}, "structure_after_r2SCAN": {"cell_angstrom": [10.5, 10.5, 28.0], "elements": "O O Si Si O O O O O Si O O O Si Si Si O O Si O Si O O Si O Si O Si O O O O O O O Si Si O Si O Si Si Si O O O Si Si O Si O O O O Si O O Si O O O O O O Si O O O O O Si O Hf O O O O Hf Hf Hf O O O O O Hf O Hf O Hf O O O O Hf Hf O O Hf O O O Hf Hf Hf O O O O Hf O O Hf O O Hf Hf O O O O O O O O Hf O Hf O O O O Hf O O O Hf Hf O Hf O O Hf O O O U O O O O O O O U Nd Nd", "tags": "0101110001010011111010110011101101100000001000010100000110111011010100112212122211112121211122221212111212221122211211221221111211121221222112121111111111111", "positions_angstrom": [[4.548, 9.423, 6.102], [9.885, 3.51, 9.132], [1.286, 8.733, 8.712], [0.684, 2.625, 9.536], [3.873, 1.553, 13.148], [3.419, 1.031, 10.47], [8.358, 1.677, 8.273], [8.595, 7.397, 7.566], [8.01, 4.345, 7.378], [4.899, 6.343, 10.015], [7.079, 8.586, 5.613], [0.417, 1.618, 10.764], [4.397, 6.359, 8.49], [4.321, 5.8, 6.993], [5.587, 8.702, 11.895], [3.392, 0.526, 12.028], [8.959, 8.392, 10.046], [7.987, 4.349, 11.844], [7.721, 5.627, 10.854], [0.946, 1.65, 8.255], [9.366, 7.215, 9.001], [2.76, 8.645, 8.024], [5.918, 1.366, 9.509], [5.588, 8.518, 14.782], [8.089, 6.135, 5.387], [7.242, 4.876, 6.033], [7.111, 9.381, 11.82], [4.395, 1.954, 9.59], [4.468, 9.825, 12.021], [6.336, 0.711, 5.131], [5.235, 7.817, 10.587], [1.053, 6.704, 13.889], [6.229, 2.314, 7.17], [5.428, 7.868, 13.283], [6.297, 9.984, 14.64], [0.662, 1.818, 6.644], [0.393, 9.435, 6.037], [3.767, 2.085, 8.105], [6.037, 2.273, 5.573], [2.039, 2.406, 6.068], [8.977, 3.139, 7.842], [6.831, 1.205, 8.171], [0.632, 0.055, 11.191], [0.237, 0.528, 5.738], [6.647, 10.227, 7.55], [4.456, 2.57, 5.432], [3.451, 2.866, 6.687], [8.508, 8.456, 11.622], [1.895, 8.942, 5.595], [3.066, 4.211, 10.848], [9.952, 2.892, 6.559], [6.951, 3.549, 5.061], [3.434, 4.455, 6.969], [9.718, 8.455, 5.444], [8.378, 7.651, 5.979], [4.382, 3.371, 10.385], [1.849, 3.706, 9.89], [3.227, 8.516, 6.45], [9.112, 8.279, 13.194], [2.559, 4.107, 12.376], [9.668, 10.08, 11.724], [3.613, 6.975, 6.123], [8.916, 4.018, 14.362], [3.591, 5.752, 10.782], [6.135, 9.835, 6.052], [8.852, 5.836, 9.699], [0.512, 7.299, 8.888], [6.25, 5.458, 10.18], [0.296, 9.447, 7.65], [5.799, 5.492, 6.427], [7.698, 3.731, 13.314], [1.24, 9.568, 10.063], [1.956, 0.175, 21.353], [5.79, 8.929, 20.874], [9.962, 0.499, 18.19], [0.587, 0.179, 22.826], [1.343, 7.193, 19.229], [9.792, 1.925, 22.453], [1.955, 7.175, 21.352], [9.792, 8.923, 22.456], [7.396, 2.128, 13.293], [1.316, 8.415, 16.813], [2.068, 2.091, 17.19], [1.743, 0.12, 19.254], [5.836, 7.178, 22.832], [8.219, 0.123, 17.237], [8.647, 0.175, 22.881], [5.777, 5.14, 18.78], [3.067, 1.925, 21.069], [0.536, 5.358, 18.703], [3.615, 5.982, 14.948], [9.165, 8.627, 18.233], [0.588, 7.178, 22.826], [8.647, 3.676, 22.88], [4.54, 8.924, 22.457], [7.204, 7.175, 21.358], [4.396, 5.713, 17.356], [0.54, 5.431, 20.868], [0.832, 1.883, 18.675], [8.315, 1.925, 21.07], [4.19, 8.555, 15.614], [4.55, 0.404, 18.648], [5.477, 5.332, 15.486], [1.955, 3.675, 21.352], [5.412, 9.19, 18.825], [8.647, 7.174, 22.882], [5.836, 0.177, 22.83], [8.316, 5.426, 21.069], [6.729, 1.519, 16.928], [5.86, 1.872, 18.705], [8.318, 8.924, 21.07], [5.836, 3.677, 22.832], [4.539, 5.424, 22.458], [6.729, 9.037, 17.312], [6.989, 3.631, 19.267], [4.54, 1.924, 22.459], [10.0, 3.17, 15.767], [1.769, 3.759, 19.233], [0.541, 8.929, 20.869], [5.789, 5.43, 20.874], [3.893, 8.062, 18.394], [0.587, 3.676, 22.824], [3.395, 3.676, 22.88], [6.7, 7.076, 19.101], [9.461, 6.671, 15.841], [3.032, 3.807, 17.234], [1.296, 3.738, 15.124], [7.205, 0.174, 21.358], [4.443, 3.517, 15.823], [10.169, 3.537, 17.725], [9.168, 6.044, 18.386], [3.395, 0.175, 22.88], [3.1, 7.334, 16.785], [0.54, 1.93, 20.867], [3.069, 8.925, 21.066], [0.409, 9.854, 14.368], [9.792, 5.425, 22.454], [7.204, 3.676, 21.358], [5.789, 1.93, 20.874], [2.129, 5.087, 13.986], [7.158, 0.25, 19.219], [3.394, 7.175, 22.879], [0.626, 9.048, 18.657], [3.067, 5.425, 21.068], [1.824, 5.53, 17.156], [6.322, 4.304, 14.01], [10.425, 8.163, 14.885], [6.426, 7.236, 15.483], [6.89, 5.276, 17.036], [9.197, 1.392, 15.7], [7.753, 6.957, 11.741], [8.783, 9.237, 15.775], [1.847, 0.071, 12.278], [4.501, 3.467, 18.605], [7.976, 7.212, 17.294], [5.451, 1.785, 14.63], [8.51, 0.132, 13.722]]}, "notes_on_the_results": {"known_limit": "Where our DFT code holds a lanthanide's 4f shell in the core, it uses pslibrary's PAW files with an added f projector. That projector was set by agreement with VASP, so a repeat in VASP isn't wholly independent. "}, "run_times": ["melt and quench of 2 cells with the learned potential PET-MAD, 64 runs (157 atoms): 1,991 to 5,179 s each on 4 vCPUs (AMD EPYC, Intel Xeon).", "r²SCAN relaxation in our DFT code, 126 runs (157 atoms): 367 to 2,082 s each on 16 vCPUs (AMD EPYC, Intel Xeon).", "HSE06 single point in our DFT code, 4 runs (157 atoms): 545 to 947 s each on 16 vCPUs (AMD EPYC)."]}